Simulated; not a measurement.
{"formula": "HfNb5", "space_group": "Cmmm", "property": "optical response and colour of a metal", "method": {"name": "r²SCAN", "program": "dft", "known_error": "In our tests on 21 metals, its reflectance near 633 nm missed the measured one by 4 percentage points in the median, but by 19 to 28 in copper, TiN and AuAl₂, and in an earlier test by 38 in VN."}, "notes": ["The spectrum is that of independent particles, without local fields or spin–orbit coupling. The free electrons' damping isn't calculated, but taken as 0.1 eV. The transitions between bands are smeared by 0.1 eV, and their lifetimes, which would smooth peaks and dips, are left out.", "A reflectance is a flat surface's at normal incidence, and the colour is that of its mirror reflection in daylight. They and ε are means over polarisations. The film is free-standing and has that mean ε, and the sunlight is AM1.5G. The sphere is far smaller than the wavelength, and a value for a range is a mean over photon energy.", "The lowest plasmon is taken as the first energy at which ε₁ rises through zero with an ε₂ under 2, or under 5 if that zero is sharp. The strongest peak of energy loss can lie far higher. Over 8 eV ε₁ often grazes zero, so the plasmon can be many eV wide, and another zero could have counted. Its energy hasn't been tested against measurement."], "structure": {"cell": {"a": 4.791, "b": 13.97, "c": 3.348}, "sites": [["Hf", "2a", 0, 0, 0], ["Nb", "2c", 0.5, 0, 0.5], ["Nb", "4i", 0, 0.3362, 0], ["Nb", "4j", 0, 0.1769, 0.5]], "relaxed_in": "r²SCAN", "starting_structure": "a calculated one from the Alexandria database"}, "values": {"unscreened_plasma_energy_of_free_electrons_eV": 6.28, "least_unscreened_plasma_energy_over_polarisations_eV": 5.84, "polarisation_of_plasmon_and_onset": "along c", "lowest_plasmon_eV": 12.97, "interband_onset_eV": null, "reflectance_percent": {"450 nm": 51, "550 nm": 51, "633 nm": 60, "650 nm": 63}, "permittivity_at_633_nm": {"ε1": -6.7, "ε2": 14}, "interband_ε2": {"0.5 eV": 136, "0.75 eV": 69, "1 eV": 39, "1.25 eV": 23, "1.5 eV": 18, "2 eV": 13, "3 eV": 17, "5 eV": 16}, "plasmonic_quality_−ε1/ε2_at_633_nm": 0.5, "colour_CIELAB": {"L*": 78, "a*": 5, "b*": 2, "C*": 5}, "sunlight_absorbed_by_an_opaque_piece_percent": 30, "daylight_through_a_10_nm_film_percent": 29, "width_of_hyperbolic_range_eV": 0.0, "absorption_of_a_small_sphere_in_water_um2_per_um3": {"400 to 700 nm": 16, "700 to 1350 nm": 3.2}, "mean_interband_ε2_from_800_to_2500_nm": 48}, "ground_state": {"method": "r²SCAN", "program": "dft", "energy_above_hull_meV_per_atom": 40, "magnetic_order": "none"}, "notes_on_the_results": {"notes": ["The free electrons' plasma energy is 6.28 eV (5.8 along a, 5.9 along b and 7.0 along c). The plasmon is given for light polarised along c, where the crystal conducts best. That polarisation's ε₁ first rises through zero at 2.35 eV, but with an ε₂ of 16 that is too damped to count as a plasmon. The lowest zero that is sharp, or has little loss, is the plasmon at 12.97 eV.", "Up to 8 eV, the mean ε₂ of the transitions between bands has a local peak of 20 at 4.6 eV. For light polarised along c, the ε₂ of the transitions between bands is already over 1 at 0.3 eV, the lowest energy that is looked at, so no onset is given. A clear window, in which it stays under 1 just above the plasmon, is looked for only where the plasmon lies under 5 eV.", "At 633 nm, depending on the polarisation, it reflects 67% along a, 57% along b and 58% along c, a contrast of 10 points.", "The absorption of a small sphere of it in water has no strong, clear peak between 0.5 and 5 eV, but rises to 32 μm² per μm³ by 5 eV. The sphere's plasmon needs ε₁ near −3.5 and a small ε₂.", "From 3.02 eV to 3.68 eV, ε₁ is negative for one polarisation and positive for another, and that is the widest of several such stretches. But to count as hyperbolic it has to be larger in size than ε₂ in both, and no such range is 0.05 eV wide. Within that stretch it comes nearest at 3.16 eV, where ε is 0.68 + 15i along a, −0.95 + 19i along b and −0.10 + 16i along c."]}, "run_times": {"this_property": ["r²SCAN single point with independent-particle optics (6 atoms, 560 k-points, 140-point k-mesh for the optics, 113 bands, k·p interpolation between the k-points): 65 s on 4 vCPUs (AMD EPYC)."]}}